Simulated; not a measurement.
{"material": "amorphous AlLaO₃ on 4H-SiC", "family": "amorphous insulators on GaN and silicon carbide", "design": {"channel": "4H-SiC", "host": "La", "guest": "Al", "share": 0.5, "nitrogen": 0}, "what": "one periodic stack of amorphous AlLaO₃ and 4H-SiC(0001), with two interfaces", "formula": "Al20La20C120H24O72Si120", "method": "Quenched from the melt with the learned potential PET-MAD, and partly relaxed in r²SCAN with the channel's inner planes held. The barriers use this stack's line-up, HSE06 edges for the channel, and dielectric-dependent PBE0 edges for the vibrating glass. The channel is two mirrored halves, whose backs are capped with hydrogen and face each other across a gap.", "check_against_measurements": {"summary": "Barriers for holes were compared with 18 photoemission values from three groups, mostly of simple oxides on GaN. A change of insulator within one group's values was 0.63 eV off, against 1.03 eV for predicting no change, but among the metal oxides alone it was hardly better than predicting no change. Barriers for electrons failed the same check (1.6 eV off, no better than no change), and oxynitrides, the interface's own dipole and the other properties are unchecked.", "properties": {"barrier for holes": {"bar": "missed, with an error in a change of 0.63 eV, where 0.5 was allowed and predicting no change gives 1.03", "least_change_taken_as_resolved": "0.65 eV"}}, "failed": {"barrier for electrons": "an error in a change of 1.63 eV, against a bar of 0.50 and 1.60 for predicting no change"}}, "caveats": ["The hybrid's gaps of these glasses can miss those of real films by about 2 eV either way. Silica's is 9.9 eV against a measured 8.9 (Afanas'ev and Stesmans, 2000), and MgO's barriers on GaN are 2.3 eV for holes and 0.1 for electrons, against a measured 1.2 and 2.8 (Supardan and colleagues, 2019)."], "caution": "Some of these results are doubtful; see the notes after them.", "against_photoemission": "This very pair wasn't compared. In the check's Al₂O₃ on 4H-SiC, the insulator's conduction edge over the channel's valence edge is 0.82 eV below one group's measured value, and the barrier for holes is 0.71 eV above one group's measured value. In the check's Al₂Hf₂O₇ on 4H-SiC, the insulator's conduction edge over the channel's valence edge is 0.24 eV below one group's measured value, and the barrier for holes is 1.01 eV above one group's measured value. This design may miss by another amount.", "quench_ps": 13.8, "barriers_ev": {"electrons": 0.811, "holes": 2.198}, "r2scan_gap_at_one_k_point_ev": 2.995, "largest_force_left_ev_angstrom": 0.097, "structure_from_learned_potential": {"lattice_angstrom": [[9.228, 5.328, 0.0], [-9.228, 5.328, 0.0], [0.0, 0.0, 45.469]], "sites_fractional": [["Si", 0.0013, 0.5058, 0.6022], ["Si", 0.1673, 0.8341, 0.6027], ["Si", 0.9979, 0.0042, 0.6023], ["Si", 0.1676, 0.3377, 0.6038], ["Si", 0.3363, 0.674, 0.6032], ["Si", 0.3311, 0.1643, 0.6044], ["Si", 0.4953, 0.4998, 0.6029], ["Si", 0.6673, 0.8311, 0.5998], ["Si", 0.5017, 0.0029, 0.6019], ["Si", 0.6709, 0.3401, 0.6041], ["Si", 0.8301, 0.6665, 0.601], ["Si", 0.8333, 0.1676, 0.6034], ["C", 0.1685, 0.6694, 0.5887], ["C", 0.3333, 0.001, 0.5889], ["C", 0.1677, 0.1693, 0.5896], ["C", 0.3325, 0.5044, 0.5893], ["C", 0.5025, 0.8363, 0.5884], ["C", 0.499, 0.3329, 0.5908], ["C", 0.664, 0.6641, 0.5875], ["C", 0.8315, 0.0016, 0.588], ["C", 0.6684, 0.1719, 0.5898], ["C", 0.8339, 0.5026, 0.5882], ["C", 0.9992, 0.8351, 0.5897], ["C", 0.9992, 0.3356, 0.59], ["Si", 0.1671, 0.667, 0.5473], ["Si", 0.3331, 0.0004, 0.5474], ["Si", 0.1672, 0.1673, 0.5478], ["Si", 0.333, 0.5008, 0.5477], ["Si", 0.5001, 0.8336, 0.5469], ["Si", 0.4996, 0.3328, 0.5481], ["Si", 0.6659, 0.6658, 0.5465], ["Si", 0.8331, 0.0007, 0.5468], ["Si", 0.6672, 0.168, 0.5477], ["Si", 0.8332, 0.5, 0.547], ["Si", 0.0001, 0.8337, 0.5475], ["Si", 0.9998, 0.3336, 0.5478], ["C", 0.1667, 0.5, 0.5336], ["C", 0.3333, 0.8333, 0.5336], ["C", 0.1667, 1.0, 0.5336], ["C", 0.3333, 0.3333, 0.5336], ["C", 0.5, 0.6667, 0.5336], ["C", 0.5, 0.1667, 0.5336], ["C", 0.6667, 0.5, 0.5336], ["C", 0.8333, 0.8333, 0.5336], ["C", 0.6667, 1.0, 0.5336], ["C", 0.8333, 0.3333, 0.5336], ["C", 0.0, 0.6667, 0.5336], ["C", 0.0, 0.1667, 0.5336], ["Si", 0.1667, 0.5, 0.492], ["Si", 0.3333, 0.8333, 0.492], ["Si", 0.1667, 1.0, 0.492], ["Si", 0.3333, 0.3333, 0.492], ["Si", 0.5, 0.6667, 0.492], ["Si", 0.5, 0.1667, 0.492], ["Si", 0.6667, 0.5, 0.492], ["Si", 0.8333, 0.8333, 0.492], ["Si", 0.6667, 1.0, 0.492], ["Si", 0.8333, 0.3333, 0.492], ["Si", 0.0, 0.6667, 0.492], ["Si", 0.0, 0.1667, 0.492], ["C", 0.1667, 0.6667, 0.4781], ["C", 0.3333, 0.0, 0.4781], ["C", 0.1667, 0.1667, 0.4781], ["C", 0.3333, 0.5, 0.4781], ["C", 0.5, 0.8333, 0.4781], ["C", 0.5, 0.3333, 0.4781], ["C", 0.6667, 0.6667, 0.4781], ["C", 0.8333, 0.0, 0.4781], ["C", 0.6667, 0.1667, 0.4781], ["C", 0.8333, 0.5, 0.4781], ["C", 0.0, 0.8333, 0.4781], ["C", 0.0, 0.3333, 0.4781], ["Si", 0.1667, 0.6667, 0.4366], ["Si", 0.3333, 0.0, 0.4366], ["Si", 0.1667, 0.1667, 0.4366], ["Si", 0.3333, 0.5, 0.4366], ["Si", 0.5, 0.8333, 0.4366], ["Si", 0.5, 0.3333, 0.4366], ["Si", 0.6667, 0.6667, 0.4366], ["Si", 0.8333, 0.0, 0.4366], ["Si", 0.6667, 0.1667, 0.4366], ["Si", 0.8333, 0.5, 0.4366], ["Si", 0.0, 0.8333, 0.4366], ["Si", 0.0, 0.3333, 0.4366], ["C", 1.0, 0.5, 0.4229], ["C", 0.1667, 0.8333, 0.4229], ["C", 0.0, 0.0, 0.4229], ["C", 0.1667, 0.3333, 0.4229], ["C", 0.3333, 0.6667, 0.4229], ["C", 0.3333, 0.1667, 0.4229], ["C", 0.5, 0.5, 0.4229], ["C", 0.6667, 0.8333, 0.4229], ["C", 0.5, 1.0, 0.4229], ["C", 0.6667, 0.3333, 0.4229], ["C", 0.8333, 0.6667, 0.4229], ["C", 0.8333, 0.1667, 0.4229], ["Si", 1.0, 0.5, 0.3812], ["Si", 0.1667, 0.8333, 0.3812], ["Si", 0.0, 0.0, 0.3812], ["Si", 0.1667, 0.3333, 0.3812], ["Si", 0.3333, 0.6667, 0.3812], ["Si", 0.3333, 0.1667, 0.3812], ["Si", 0.5, 0.5, 0.3812], ["Si", 0.6667, 0.8333, 0.3812], ["Si", 0.5, 1.0, 0.3812], ["Si", 0.6667, 0.3333, 0.3812], ["Si", 0.8333, 0.6667, 0.3812], ["Si", 0.8333, 0.1667, 0.3812], ["C", 0.1667, 0.6667, 0.3673], ["C", 0.3333, 0.0, 0.3673], ["C", 0.1667, 0.1667, 0.3673], ["C", 0.3333, 0.5, 0.3673], ["C", 0.5, 0.8333, 0.3673], ["C", 0.5, 0.3333, 0.3673], ["C", 0.6667, 0.6667, 0.3673], ["C", 0.8333, 0.0, 0.3673], ["C", 0.6667, 0.1667, 0.3673], ["C", 0.8333, 0.5, 0.3673], ["C", 0.0, 0.8333, 0.3673], ["C", 0.0, 0.3333, 0.3673], ["H", 0.1667, 0.6667, 0.3438], ["H", 0.3333, 0.0, 0.3438], ["H", 0.1667, 0.1667, 0.3438], ["H", 0.3333, 0.5, 0.3438], ["H", 0.5, 0.8333, 0.3438], ["H", 0.5, 0.3333, 0.3438], ["H", 0.6667, 0.6667, 0.3438], ["H", 0.8333, 0.0, 0.3438], ["H", 0.6667, 0.1667, 0.3438], ["H", 0.8333, 0.5, 0.3438], ["H", 0.0, 0.8333, 0.3438], ["H", 0.0, 0.3333, 0.3438], ["Si", 0.0047, 0.5052, 0.9981], ["Si", 0.1672, 0.8376, 0.0001], ["Si", 0.0013, 0.0016, 0.9989], ["Si", 0.1617, 0.3311, 1.0], ["Si", 0.3346, 0.6741, 0.9992], ["Si", 0.3309, 0.1639, 0.0005], ["Si", 0.4959, 0.5039, 0.0017], ["Si", 0.6663, 0.8384, 0.9995], ["Si", 0.5036, 0.0059, 0.0009], ["Si", 0.6653, 0.3379, 0.0006], ["Si", 0.8311, 0.6698, 0.0016], ["Si", 0.8294, 0.1735, 0.9988], ["C", 0.1676, 0.671, 0.0134], ["C", 0.334, 0.0012, 0.0145], ["C", 0.1657, 0.1665, 0.0139], ["C", 0.3287, 0.5023, 0.0133], ["C", 0.5013, 0.8371, 0.0139], ["C", 0.4969, 0.3354, 0.0134], ["C", 0.6646, 0.6702, 0.0146], ["C", 0.8347, 0.0059, 0.0118], ["C", 0.6673, 0.1729, 0.0146], ["C", 0.8352, 0.5036, 0.013], ["C", 0.9992, 0.8358, 0.0138], ["C", 0.9977, 0.3358, 0.0132], ["Si", 0.1668, 0.6673, 0.0551], ["Si", 0.3333, 0.9999, 0.0557], ["Si", 0.1662, 0.1663, 0.0554], ["Si", 0.3322, 0.5005, 0.0552], ["Si", 0.5, 0.8336, 0.0553], ["Si", 0.4993, 0.3333, 0.0554], ["Si", 0.6662, 0.6675, 0.0558], ["Si", 0.8338, 0.0014, 0.0547], ["Si", 0.6672, 0.1679, 0.0557], ["Si", 0.8342, 0.5004, 0.0551], ["Si", 0.0001, 0.834, 0.0555], ["Si", 0.9993, 0.3338, 0.055], ["C", 0.1667, 0.5, 0.0691], ["C", 0.3333, 0.8333, 0.0691], ["C", 0.1667, 1.0, 0.0691], ["C", 0.3333, 0.3333, 0.0691], ["C", 0.5, 0.6667, 0.0691], ["C", 0.5, 0.1667, 0.0691], ["C", 0.6667, 0.5, 0.0691], ["C", 0.8333, 0.8333, 0.0691], ["C", 0.6667, 1.0, 0.0691], ["C", 0.8333, 0.3333, 0.0691], ["C", 0.0, 0.6667, 0.0691], ["C", 0.0, 0.1667, 0.0691], ["Si", 0.1667, 0.5, 0.1108], ["Si", 0.3333, 0.8333, 0.1108], ["Si", 0.1667, 1.0, 0.1108], ["Si", 0.3333, 0.3333, 0.1108], ["Si", 0.5, 0.6667, 0.1108], ["Si", 0.5, 0.1667, 0.1108], ["Si", 0.6667, 0.5, 0.1108], ["Si", 0.8333, 0.8333, 0.1108], ["Si", 0.6667, 1.0, 0.1108], ["Si", 0.8333, 0.3333, 0.1108], ["Si", 0.0, 0.6667, 0.1108], ["Si", 0.0, 0.1667, 0.1108], ["C", 0.1667, 0.6667, 0.1246], ["C", 0.3333, 0.0, 0.1246], ["C", 0.1667, 0.1667, 0.1246], ["C", 0.3333, 0.5, 0.1246], ["C", 0.5, 0.8333, 0.1246], ["C", 0.5, 0.3333, 0.1246], ["C", 0.6667, 0.6667, 0.1246], ["C", 0.8333, 0.0, 0.1246], ["C", 0.6667, 0.1667, 0.1246], ["C", 0.8333, 0.5, 0.1246], ["C", 0.0, 0.8333, 0.1246], ["C", 0.0, 0.3333, 0.1246], ["Si", 0.1667, 0.6667, 0.1661], ["Si", 0.3333, 0.0, 0.1661], ["Si", 0.1667, 0.1667, 0.1661], ["Si", 0.3333, 0.5, 0.1661], ["Si", 0.5, 0.8333, 0.1661], ["Si", 0.5, 0.3333, 0.1661], ["Si", 0.6667, 0.6667, 0.1661], ["Si", 0.8333, 0.0, 0.1661], ["Si", 0.6667, 0.1667, 0.1661], ["Si", 0.8333, 0.5, 0.1661], ["Si", 0.0, 0.8333, 0.1661], ["Si", 0.0, 0.3333, 0.1661], ["C", 1.0, 0.5, 0.1799], ["C", 0.1667, 0.8333, 0.1799], ["C", 0.0, 0.0, 0.1799], ["C", 0.1667, 0.3333, 0.1799], ["C", 0.3333, 0.6667, 0.1799], ["C", 0.3333, 0.1667, 0.1799], ["C", 0.5, 0.5, 0.1799], ["C", 0.6667, 0.8333, 0.1799], ["C", 0.5, 1.0, 0.1799], ["C", 0.6667, 0.3333, 0.1799], ["C", 0.8333, 0.6667, 0.1799], ["C", 0.8333, 0.1667, 0.1799], ["Si", 1.0, 0.5, 0.2215], ["Si", 0.1667, 0.8333, 0.2215], ["Si", 0.0, 0.0, 0.2215], ["Si", 0.1667, 0.3333, 0.2215], ["Si", 0.3333, 0.6667, 0.2215], ["Si", 0.3333, 0.1667, 0.2215], ["Si", 0.5, 0.5, 0.2215], ["Si", 0.6667, 0.8333, 0.2215], ["Si", 0.5, 1.0, 0.2215], ["Si", 0.6667, 0.3333, 0.2215], ["Si", 0.8333, 0.6667, 0.2215], ["Si", 0.8333, 0.1667, 0.2215], ["C", 0.1667, 0.6667, 0.2354], ["C", 0.3333, 0.0, 0.2354], ["C", 0.1667, 0.1667, 0.2354], ["C", 0.3333, 0.5, 0.2354], ["C", 0.5, 0.8333, 0.2354], ["C", 0.5, 0.3333, 0.2354], ["C", 0.6667, 0.6667, 0.2354], ["C", 0.8333, 0.0, 0.2354], ["C", 0.6667, 0.1667, 0.2354], ["C", 0.8333, 0.5, 0.2354], ["C", 0.0, 0.8333, 0.2354], ["C", 0.0, 0.3333, 0.2354], ["H", 0.1667, 0.6667, 0.2589], ["H", 0.3333, 0.0, 0.2589], ["H", 0.1667, 0.1667, 0.2589], ["H", 0.3333, 0.5, 0.2589], ["H", 0.5, 0.8333, 0.2589], ["H", 0.5, 0.3333, 0.2589], ["H", 0.6667, 0.6667, 0.2589], ["H", 0.8333, 0.0, 0.2589], ["H", 0.6667, 0.1667, 0.2589], ["H", 0.8333, 0.5, 0.2589], ["H", 0.0, 0.8333, 0.2589], ["H", 0.0, 0.3333, 0.2589], ["O", 0.639, 0.2923, 0.7887], ["O", 0.1686, 0.6392, 0.9015], ["Al", 0.2347, 0.3032, 0.7792], ["Al", 0.9743, 0.8518, 0.6982], ["O", 0.5796, 0.0458, 0.8081], ["Al", 0.6046, 0.8908, 0.8045], ["O", 0.149, 0.3178, 0.9644], ["La", 0.7317, 0.1759, 0.7576], ["O", 0.5462, 0.9713, 0.7352], ["O", 0.9139, 0.6455, 0.876], ["O", 0.3692, 0.9304, 0.685], ["La", 0.7764, 0.5461, 0.7321], ["O", 0.1484, 0.9835, 0.6884], ["O", 0.5019, 0.9999, 0.6377], ["O", 0.5882, 0.629, 0.7519], ["O", 0.8136, 0.1814, 0.9622], ["O", 0.8269, 0.1487, 0.6397], ["O", 0.8823, 0.9469, 0.6882], ["O", 0.1673, 0.8521, 0.964], ["Al", 0.0038, 0.1998, 0.8083], ["O", 0.1561, 0.633, 0.8411], ["O", 0.659, 0.3381, 0.9644], ["O", 0.6713, 0.8565, 0.8374], ["O", 0.9438, 0.4485, 0.7467], ["O", 0.9609, 0.0758, 0.8368], ["Al", 0.474, 0.8523, 0.6634], ["O", 0.3684, 0.2638, 0.769], ["Al", 0.6845, 0.462, 0.8054], ["Al", 0.2897, 0.6826, 0.8688], ["La", 0.141, 0.6239, 0.7804], ["O", 0.0143, 0.0, 0.9623], ["O", 0.4469, 0.7308, 0.7954], ["O", 0.8067, 0.6484, 0.6379], ["Al", 0.3658, 0.9053, 0.7253], ["O", 0.1363, 0.427, 0.7011], ["O", 0.8461, 0.1847, 0.7138], ["O", 0.3726, 0.876, 0.873], ["Al", 0.266, 0.9855, 0.6618], ["La", 0.1281, 0.1963, 0.6773], ["O", 0.1531, 0.9033, 0.9116], ["O", 0.3326, 0.0352, 0.7416], ["La", 0.1671, 0.6447, 0.6795], ["La", 0.2329, 0.2713, 0.8637], ["O", 0.6772, 0.8166, 0.637], ["Al", 0.661, 0.6738, 0.9501], ["Al", 0.1693, 0.0235, 0.9412], ["O", 0.0695, 0.3229, 0.8915], ["O", 0.8321, 0.6035, 0.7862], ["Al", 0.8555, 0.5284, 0.6586], ["La", 0.3588, 0.0586, 0.7936], ["Al", 0.7956, 0.0148, 0.8567], ["La", 0.3632, 0.8819, 0.9297], ["La", 0.6148, 0.6269, 0.8664], ["La", 0.2211, 0.4909, 0.9297], ["La", 0.5163, 0.1514, 0.8681], ["La", 0.6569, 0.1836, 0.6789], ["Al", 0.7226, 0.2298, 0.8194], ["O", 0.863, 0.4192, 0.6884], ["La", 0.3966, 0.5196, 0.7149], ["O", 0.3203, 0.1447, 0.6408], ["Al", 0.6536, 0.6508, 0.655], ["O", 0.1722, 0.3437, 0.6391], ["O", 0.6689, 0.83, 0.9633], ["O", 0.5952, 0.2882, 0.7236], ["O", 0.9108, 0.8152, 0.7356], ["O", 0.02, 0.5148, 0.9624], ["O", 0.3224, 0.1475, 0.9643], ["O", 0.3009, 0.0937, 0.8429], ["O", 0.5019, 0.5193, 0.9652], ["O", 0.3385, 0.6862, 0.9631], ["O", 0.4193, 0.7198, 0.6928], ["Al", 0.4794, 0.5908, 0.784], ["O", 0.9425, 0.6789, 0.6867], ["O", 0.6526, 0.9605, 0.6776], ["O", 0.3008, 0.4807, 0.7664], ["O", 0.349, 0.7037, 0.6389], ["O", 0.7436, 0.9473, 0.7771], ["O", 0.5201, 0.0196, 0.9656], ["O", 0.1727, 0.8353, 0.6387], ["O", 0.7497, 0.1579, 0.8548], ["O", 0.559, 0.5264, 0.8116], ["O", 0.4747, 0.3562, 0.8785], ["O", 0.058, 0.1479, 0.7755], ["La", 0.9235, 0.8648, 0.7844], ["O", 0.6499, 0.6353, 0.6927], ["Al", 0.8084, 0.9838, 0.6562], ["La", 0.4722, 0.3359, 0.9292], ["O", 0.2038, 0.1742, 0.9158], ["O", 0.9988, 0.5288, 0.638], ["O", 0.8149, 0.6724, 0.9654], ["O", 0.5383, 0.1475, 0.9174], ["O", 0.6981, 0.3626, 0.6404], ["La", 0.1248, 0.8377, 0.8583], ["Al", 0.9617, 0.3718, 0.7138], ["Al", 0.4097, 0.2194, 0.733], ["O", 0.7185, 0.3802, 0.8384], ["O", 0.8934, 0.2773, 0.8039], ["O", 0.8193, 0.3601, 0.9137], ["O", 0.649, 0.6053, 0.9154], ["O", 0.3798, 0.586, 0.8766], ["O", 0.1896, 0.3303, 0.8161], ["Al", 0.701, 0.2325, 0.9407], ["O", 0.5013, 0.5134, 0.6386], ["La", 0.6874, 0.8625, 0.7234], ["O", 0.2253, 0.7338, 0.736], ["La", 0.9384, 0.4298, 0.8686], ["La", 0.9442, 0.1229, 0.9251], ["La", 0.9509, 0.6386, 0.9273], ["O", 0.135, 0.847, 0.7995], ["O", 0.809, 0.961, 0.8918], ["O", 0.3329, 0.2818, 0.7072], ["O", 0.9775, 0.01, 0.6376]]}, "structure_after_r2scan": {"lattice_angstrom": [[9.228, 5.328, 0.0], [-9.228, 5.328, 0.0], [0.0, 0.0, 45.469]], "sites_fractional": [["Si", 0.0017, 0.5017, 0.6018], ["Si", 0.167, 0.8298, 0.6026], ["Si", 0.9982, 0.0008, 0.6022], ["Si", 0.1676, 0.334, 0.604], ["Si", 0.3361, 0.6697, 0.6029], ["Si", 0.331, 0.1601, 0.6045], ["Si", 0.4952, 0.496, 0.6027], ["Si", 0.6675, 0.8269, 0.5998], ["Si", 0.5008, 0.9986, 0.6022], ["Si", 0.6708, 0.3362, 0.6039], ["Si", 0.8305, 0.6627, 0.6009], ["Si", 0.8327, 0.1629, 0.6035], ["C", 0.1685, 0.6658, 0.5885], ["C", 0.3332, 0.9975, 0.5889], ["C", 0.1681, 0.1662, 0.5896], ["C", 0.3324, 0.5007, 0.5892], ["C", 0.5029, 0.8332, 0.5885], ["C", 0.4988, 0.3293, 0.5908], ["C", 0.6643, 0.6607, 0.5874], ["C", 0.8315, 0.9978, 0.5879], ["C", 0.6677, 0.1677, 0.59], ["C", 0.8341, 0.4993, 0.5881], ["C", 0.9993, 0.832, 0.5897], ["C", 0.9988, 0.3316, 0.59], ["Si", 0.1672, 0.6664, 0.5472], ["Si", 0.3332, 0.9998, 0.5475], ["Si", 0.1674, 0.1667, 0.5479], ["Si", 0.3328, 0.5001, 0.5477], ["Si", 0.5003, 0.8332, 0.5471], ["Si", 0.4995, 0.332, 0.5482], ["Si", 0.666, 0.6652, 0.5466], ["Si", 0.833, 0.0, 0.5469], ["Si", 0.667, 0.1672, 0.5478], ["Si", 0.8331, 0.4995, 0.547], ["Si", 0.0, 0.8331, 0.5476], ["Si", 0.9996, 0.3328, 0.5479], ["C", 0.1667, 0.5, 0.5336], ["C", 0.3333, 0.8333, 0.5336], ["C", 0.1667, 1.0, 0.5336], ["C", 0.3333, 0.3333, 0.5336], ["C", 0.5, 0.6667, 0.5336], ["C", 0.5, 0.1667, 0.5336], ["C", 0.6667, 0.5, 0.5336], ["C", 0.8333, 0.8333, 0.5336], ["C", 0.6667, 1.0, 0.5336], ["C", 0.8333, 0.3333, 0.5336], ["C", 0.0, 0.6667, 0.5336], ["C", 0.0, 0.1667, 0.5336], ["Si", 0.1667, 0.5, 0.492], ["Si", 0.3333, 0.8333, 0.492], ["Si", 0.1667, 1.0, 0.492], ["Si", 0.3333, 0.3333, 0.492], ["Si", 0.5, 0.6667, 0.492], ["Si", 0.5, 0.1667, 0.492], ["Si", 0.6667, 0.5, 0.492], ["Si", 0.8333, 0.8333, 0.492], ["Si", 0.6667, 1.0, 0.492], ["Si", 0.8333, 0.3333, 0.492], ["Si", 0.0, 0.6667, 0.492], ["Si", 0.0, 0.1667, 0.492], ["C", 0.1667, 0.6667, 0.4781], ["C", 0.3333, 0.0, 0.4781], ["C", 0.1667, 0.1667, 0.4781], ["C", 0.3333, 0.5, 0.4781], ["C", 0.5, 0.8333, 0.4781], ["C", 0.5, 0.3333, 0.4781], ["C", 0.6667, 0.6667, 0.4781], ["C", 0.8333, 0.0, 0.4781], ["C", 0.6667, 0.1667, 0.4781], ["C", 0.8333, 0.5, 0.4781], ["C", 0.0, 0.8333, 0.4781], ["C", 0.0, 0.3333, 0.4781], ["Si", 0.1667, 0.6667, 0.4366], ["Si", 0.3333, 0.0, 0.4366], ["Si", 0.1667, 0.1667, 0.4366], ["Si", 0.3333, 0.5, 0.4366], ["Si", 0.5, 0.8333, 0.4366], ["Si", 0.5, 0.3333, 0.4366], ["Si", 0.6667, 0.6667, 0.4366], ["Si", 0.8333, 0.0, 0.4366], ["Si", 0.6667, 0.1667, 0.4366], ["Si", 0.8333, 0.5, 0.4366], ["Si", 0.0, 0.8333, 0.4366], ["Si", 0.0, 0.3333, 0.4366], ["C", 1.0, 0.5, 0.4229], ["C", 0.1667, 0.8333, 0.4229], ["C", 0.0, 0.0, 0.4229], ["C", 0.1667, 0.3333, 0.4229], ["C", 0.3333, 0.6667, 0.4229], ["C", 0.3333, 0.1667, 0.4229], ["C", 0.5, 0.5, 0.4229], ["C", 0.6667, 0.8333, 0.4229], ["C", 0.5, 1.0, 0.4229], ["C", 0.6667, 0.3333, 0.4229], ["C", 0.8333, 0.6667, 0.4229], ["C", 0.8333, 0.1667, 0.4229], ["Si", 1.0, 0.5, 0.3812], ["Si", 0.1667, 0.8333, 0.3812], ["Si", 0.0, 0.0, 0.3812], ["Si", 0.1667, 0.3333, 0.3812], ["Si", 0.3333, 0.6667, 0.3812], ["Si", 0.3333, 0.1667, 0.3812], ["Si", 0.5, 0.5, 0.3812], ["Si", 0.6667, 0.8333, 0.3812], ["Si", 0.5, 1.0, 0.3812], ["Si", 0.6667, 0.3333, 0.3812], ["Si", 0.8333, 0.6667, 0.3812], ["Si", 0.8333, 0.1667, 0.3812], ["C", 0.1667, 0.6667, 0.3673], ["C", 0.3333, 0.0, 0.3673], ["C", 0.1667, 0.1667, 0.3673], ["C", 0.3333, 0.5, 0.3673], ["C", 0.5, 0.8333, 0.3673], ["C", 0.5, 0.3333, 0.3673], ["C", 0.6667, 0.6667, 0.3673], ["C", 0.8333, 0.0, 0.3673], ["C", 0.6667, 0.1667, 0.3673], ["C", 0.8333, 0.5, 0.3673], ["C", 0.0, 0.8333, 0.3673], ["C", 0.0, 0.3333, 0.3673], ["H", 0.1667, 0.6667, 0.3438], ["H", 0.3333, 0.0, 0.3438], ["H", 0.1667, 0.1667, 0.3438], ["H", 0.3333, 0.5, 0.3438], ["H", 0.5, 0.8333, 0.3438], ["H", 0.5, 0.3333, 0.3438], ["H", 0.6667, 0.6667, 0.3438], ["H", 0.8333, 0.0, 0.3438], ["H", 0.6667, 0.1667, 0.3438], ["H", 0.8333, 0.5, 0.3438], ["H", 0.0, 0.8333, 0.3438], ["H", 0.0, 0.3333, 0.3438], ["Si", 0.0022, 0.5029, 0.998], ["Si", 0.1672, 0.8349, 0.0004], ["Si", 0.0021, 0.0005, 0.9988], ["Si", 0.1617, 0.3301, 0.9999], ["Si", 0.3339, 0.6712, 0.9993], ["Si", 0.3313, 0.1628, 0.0006], ["Si", 0.4962, 0.5017, 0.0014], ["Si", 0.6668, 0.8359, 0.9995], ["Si", 0.5058, 0.0046, 0.0009], ["Si", 0.6667, 0.3349, 0.0003], ["Si", 0.8314, 0.6676, 0.0019], ["Si", 0.831, 0.1692, 0.0004], ["C", 0.167, 0.6684, 0.0134], ["C", 0.3353, 0.9997, 0.0142], ["C", 0.1662, 0.1659, 0.0138], ["C", 0.3295, 0.5006, 0.0133], ["C", 0.5015, 0.8353, 0.0137], ["C", 0.4982, 0.3339, 0.0131], ["C", 0.6645, 0.668, 0.0146], ["C", 0.8351, 0.0021, 0.0125], ["C", 0.6677, 0.1706, 0.0151], ["C", 0.8341, 0.5012, 0.0133], ["C", 0.9997, 0.8345, 0.0138], ["C", 0.9984, 0.3348, 0.0134], ["Si", 0.1666, 0.6667, 0.055], ["Si", 0.3337, 0.9995, 0.0555], ["Si", 0.1661, 0.1662, 0.0552], ["Si", 0.3322, 0.5001, 0.0551], ["Si", 0.5001, 0.8334, 0.0552], ["Si", 0.4996, 0.3331, 0.0552], ["Si", 0.666, 0.667, 0.0558], ["Si", 0.834, 0.0003, 0.0548], ["Si", 0.667, 0.1675, 0.0558], ["Si", 0.8338, 0.4998, 0.0551], ["Si", 0.0001, 0.8338, 0.0554], ["Si", 0.9996, 0.3339, 0.055], ["C", 0.1667, 0.5, 0.0691], ["C", 0.3333, 0.8333, 0.0691], ["C", 0.1667, 1.0, 0.0691], ["C", 0.3333, 0.3333, 0.0691], ["C", 0.5, 0.6667, 0.0691], ["C", 0.5, 0.1667, 0.0691], ["C", 0.6667, 0.5, 0.0691], ["C", 0.8333, 0.8333, 0.0691], ["C", 0.6667, 1.0, 0.0691], ["C", 0.8333, 0.3333, 0.0691], ["C", 0.0, 0.6667, 0.0691], ["C", 0.0, 0.1667, 0.0691], ["Si", 0.1667, 0.5, 0.1108], ["Si", 0.3333, 0.8333, 0.1108], ["Si", 0.1667, 1.0, 0.1108], ["Si", 0.3333, 0.3333, 0.1108], ["Si", 0.5, 0.6667, 0.1108], ["Si", 0.5, 0.1667, 0.1108], ["Si", 0.6667, 0.5, 0.1108], ["Si", 0.8333, 0.8333, 0.1108], ["Si", 0.6667, 1.0, 0.1108], ["Si", 0.8333, 0.3333, 0.1108], ["Si", 0.0, 0.6667, 0.1108], ["Si", 0.0, 0.1667, 0.1108], ["C", 0.1667, 0.6667, 0.1246], ["C", 0.3333, 0.0, 0.1246], ["C", 0.1667, 0.1667, 0.1246], ["C", 0.3333, 0.5, 0.1246], ["C", 0.5, 0.8333, 0.1246], ["C", 0.5, 0.3333, 0.1246], ["C", 0.6667, 0.6667, 0.1246], ["C", 0.8333, 0.0, 0.1246], ["C", 0.6667, 0.1667, 0.1246], ["C", 0.8333, 0.5, 0.1246], ["C", 0.0, 0.8333, 0.1246], ["C", 0.0, 0.3333, 0.1246], ["Si", 0.1667, 0.6667, 0.1661], ["Si", 0.3333, 0.0, 0.1661], ["Si", 0.1667, 0.1667, 0.1661], ["Si", 0.3333, 0.5, 0.1661], ["Si", 0.5, 0.8333, 0.1661], ["Si", 0.5, 0.3333, 0.1661], ["Si", 0.6667, 0.6667, 0.1661], ["Si", 0.8333, 0.0, 0.1661], ["Si", 0.6667, 0.1667, 0.1661], ["Si", 0.8333, 0.5, 0.1661], ["Si", 0.0, 0.8333, 0.1661], ["Si", 0.0, 0.3333, 0.1661], ["C", 1.0, 0.5, 0.1799], ["C", 0.1667, 0.8333, 0.1799], ["C", 0.0, 0.0, 0.1799], ["C", 0.1667, 0.3333, 0.1799], ["C", 0.3333, 0.6667, 0.1799], ["C", 0.3333, 0.1667, 0.1799], ["C", 0.5, 0.5, 0.1799], ["C", 0.6667, 0.8333, 0.1799], ["C", 0.5, 1.0, 0.1799], ["C", 0.6667, 0.3333, 0.1799], ["C", 0.8333, 0.6667, 0.1799], ["C", 0.8333, 0.1667, 0.1799], ["Si", 1.0, 0.5, 0.2215], ["Si", 0.1667, 0.8333, 0.2215], ["Si", 0.0, 0.0, 0.2215], ["Si", 0.1667, 0.3333, 0.2215], ["Si", 0.3333, 0.6667, 0.2215], ["Si", 0.3333, 0.1667, 0.2215], ["Si", 0.5, 0.5, 0.2215], ["Si", 0.6667, 0.8333, 0.2215], ["Si", 0.5, 1.0, 0.2215], ["Si", 0.6667, 0.3333, 0.2215], ["Si", 0.8333, 0.6667, 0.2215], ["Si", 0.8333, 0.1667, 0.2215], ["C", 0.1667, 0.6667, 0.2354], ["C", 0.3333, 0.0, 0.2354], ["C", 0.1667, 0.1667, 0.2354], ["C", 0.3333, 0.5, 0.2354], ["C", 0.5, 0.8333, 0.2354], ["C", 0.5, 0.3333, 0.2354], ["C", 0.6667, 0.6667, 0.2354], ["C", 0.8333, 0.0, 0.2354], ["C", 0.6667, 0.1667, 0.2354], ["C", 0.8333, 0.5, 0.2354], ["C", 0.0, 0.8333, 0.2354], ["C", 0.0, 0.3333, 0.2354], ["H", 0.1667, 0.6667, 0.2589], ["H", 0.3333, 0.0, 0.2589], ["H", 0.1667, 0.1667, 0.2589], ["H", 0.3333, 0.5, 0.2589], ["H", 0.5, 0.8333, 0.2589], ["H", 0.5, 0.3333, 0.2589], ["H", 0.6667, 0.6667, 0.2589], ["H", 0.8333, 0.0, 0.2589], ["H", 0.6667, 0.1667, 0.2589], ["H", 0.8333, 0.5, 0.2589], ["H", 0.0, 0.8333, 0.2589], ["H", 0.0, 0.3333, 0.2589], ["O", 0.6531, 0.2748, 0.7888], ["O", 0.1767, 0.6325, 0.9032], ["Al", 0.2507, 0.2854, 0.78], ["Al", 0.978, 0.8403, 0.6975], ["O", 0.5943, 0.0288, 0.8086], ["Al", 0.6217, 0.8752, 0.8048], ["O", 0.1499, 0.3188, 0.9642], ["La", 0.7367, 0.1574, 0.7571], ["O", 0.5442, 0.9467, 0.7371], ["O", 0.9172, 0.6347, 0.8778], ["O", 0.3684, 0.9148, 0.6855], ["La", 0.7762, 0.5301, 0.7311], ["O", 0.1516, 0.9728, 0.6879], ["O", 0.4977, 0.9919, 0.6383], ["O", 0.6029, 0.6102, 0.7518], ["O", 0.8128, 0.1682, 0.9645], ["O", 0.8235, 0.139, 0.6397], ["O", 0.8828, 0.9326, 0.6877], ["O", 0.1672, 0.8477, 0.9642], ["Al", 0.0198, 0.1842, 0.8086], ["O", 0.1588, 0.6178, 0.8429], ["O", 0.6614, 0.3264, 0.9638], ["O", 0.6948, 0.843, 0.8372], ["O", 0.9386, 0.4263, 0.7457], ["O", 0.9806, 0.0605, 0.8373], ["Al", 0.4737, 0.8411, 0.6638], ["O", 0.3842, 0.2447, 0.7705], ["Al", 0.704, 0.4457, 0.8054], ["Al", 0.2954, 0.6697, 0.87], ["La", 0.1112, 0.6008, 0.7805], ["O", 0.0162, 0.0017, 0.9621], ["O", 0.4697, 0.7129, 0.7965], ["O", 0.8071, 0.6412, 0.6377], ["Al", 0.3651, 0.8838, 0.7259], ["O", 0.1375, 0.4118, 0.7011], ["O", 0.8472, 0.1684, 0.7123], ["O", 0.3789, 0.8632, 0.8744], ["Al", 0.2709, 0.9751, 0.6615], ["La", 0.1333, 0.1859, 0.6765], ["O", 0.1526, 0.903, 0.9119], ["O", 0.3349, 0.0159, 0.742], ["La", 0.1673, 0.6283, 0.6791], ["La", 0.2424, 0.2518, 0.8642], ["O", 0.6791, 0.8097, 0.6368], ["Al", 0.6633, 0.6703, 0.9502], ["Al", 0.1725, 0.0302, 0.9408], ["O", 0.0841, 0.3231, 0.8912], ["O", 0.8561, 0.5847, 0.7858], ["Al", 0.8564, 0.5192, 0.658], ["La", 0.3736, 0.0401, 0.7943], ["Al", 0.8152, 0.0011, 0.857], ["La", 0.3558, 0.8715, 0.9298], ["La", 0.6249, 0.6144, 0.8664], ["La", 0.2462, 0.4876, 0.9291], ["La", 0.5361, 0.138, 0.8694], ["La", 0.6584, 0.1734, 0.6782], ["Al", 0.7413, 0.2133, 0.8192], ["O", 0.8665, 0.4079, 0.6876], ["La", 0.3973, 0.5052, 0.716], ["O", 0.32, 0.1365, 0.641], ["Al", 0.6538, 0.6425, 0.6548], ["O", 0.1719, 0.3385, 0.6392], ["O", 0.6687, 0.8251, 0.9634], ["O", 0.5962, 0.2695, 0.7229], ["O", 0.9157, 0.8018, 0.7347], ["O", 0.0097, 0.514, 0.9623], ["O", 0.3235, 0.1462, 0.9646], ["O", 0.3173, 0.0776, 0.8435], ["O", 0.5019, 0.5161, 0.9648], ["O", 0.3379, 0.6817, 0.9631], ["O", 0.4196, 0.7061, 0.6929], ["Al", 0.4967, 0.5732, 0.7843], ["O", 0.9445, 0.6667, 0.6862], ["O", 0.6522, 0.9481, 0.6777], ["O", 0.32, 0.4614, 0.7667], ["O", 0.3497, 0.6965, 0.6388], ["O", 0.7575, 0.9337, 0.7765], ["O", 0.5302, 0.0208, 0.9652], ["O", 0.1731, 0.8273, 0.6385], ["O", 0.77, 0.1429, 0.8537], ["O", 0.5828, 0.5136, 0.8116], ["O", 0.4885, 0.3464, 0.8783], ["O", 0.0748, 0.1286, 0.7762], ["La", 0.936, 0.8561, 0.7832], ["O", 0.6508, 0.6217, 0.6924], ["Al", 0.8093, 0.9756, 0.6562], ["La", 0.4815, 0.3308, 0.9292], ["O", 0.2169, 0.1817, 0.916], ["O", 0.9999, 0.5222, 0.6375], ["O", 0.8156, 0.6688, 0.9657], ["O", 0.5135, 0.1281, 0.9182], ["O", 0.6983, 0.3559, 0.6403], ["La", 0.1324, 0.8252, 0.8576], ["Al", 0.9614, 0.3548, 0.7127], ["Al", 0.4119, 0.2, 0.7336], ["O", 0.7392, 0.3652, 0.8381], ["O", 0.9087, 0.2593, 0.8022], ["O", 0.7944, 0.2695, 0.9123], ["O", 0.6569, 0.6011, 0.9158], ["O", 0.3916, 0.5799, 0.8788], ["O", 0.2049, 0.3134, 0.8165], ["Al", 0.6751, 0.1877, 0.9438], ["O", 0.5017, 0.5073, 0.6383], ["La", 0.6898, 0.8449, 0.7233], ["O", 0.22, 0.7136, 0.7365], ["La", 0.9409, 0.4149, 0.8721], ["La", 0.9402, 0.132, 0.9251], ["La", 0.9666, 0.6573, 0.9288], ["O", 0.1407, 0.8333, 0.8009], ["O", 0.8254, 0.9537, 0.8927], ["O", 0.3315, 0.2664, 0.7093], ["O", 0.9786, 0.0066, 0.6375]]}, "definitions": "The barrier for holes is the channel's valence edge less the insulator's, and that for electrons is the insulator's conduction edge less the channel's. By our own rule, the glass's valence edge passes over one filled level for every 20 anions, which in oxides usually puts it 0.2 to 0.7 eV under the highest, and with nitrogen can put it further. Its conduction edge passes over up to as many empty levels that are spread over fewer than ten atoms.", "notes_on_the_results": {"known_limit": "Against 12 measured cases on GaN and SiC, ten of this method's conduction edges were within about 0.8 eV, as often high as low. MgO's was about 3 eV too low, and that of an oxide of Al and Ti 1.5 eV too high. So a change in the barrier for electrons between insulators was no better than predicting none. "}, "run_times": ["r²SCAN and HSE06 on the channel's crystal (8 atoms): 8 s on 16 vCPUs (Intel Xeon).", "melt, quench and vibrations of the glass with PET-MAD, 6 runs (105 atoms): 854 to 948 s each on 4 vCPUs (Intel Xeon).", "r²SCAN relaxation of the glass in the DFT code, 6 runs (105 atoms): 147 to 746 s each on 16 vCPUs (AMD EPYC, Intel Xeon).", "levels of the glass in the DFT code, once with HSE06 and twice with dielectric-dependent PBE0, 6 runs (105 atoms): 318 to 396 s each on 16 vCPUs (AMD EPYC, Intel Xeon).", "melt and quench of the insulator on the channel with PET-MAD, 10 runs (280 atoms): 1,073 to 2,052 s each on 16 vCPUs (AMD EPYC, Intel Xeon).", "r²SCAN relaxation of the stack in the DFT code, 10 runs (376 atoms): 181 to 873 s each on 16 vCPUs (AMD EPYC, Intel Xeon)."]}